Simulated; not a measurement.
{"formula": "MgMnGa2O6", "space_group": "R3", "property": "piezoelectric response", "method": {"name": "r²SCAN+U (U = 1.7 eV on Mn), from the Berry phases and stresses of strained cells, the Born charges and the vibrations at Γ, at 0 K, with those charges from Berry phases, and with the electronic permittivity in HSE06, in its magnetic order and averaged over that order's domains", "program": "dft", "known_error": "In our tests of r²SCAN on three crystals like wurtzite, d₃₃ was 2 to 20% from the measured one, and a soft crystal's coefficients, or those whose electrons' and atoms' parts largely cancel, can be much further off; none of those tests was on a magnet."}, "notes": ["Perturbation theory here doesn't take r²SCAN with spin, so the electronic permittivity, on which k² and g rest in part, is HSE06's. In our tests HSE06's electronic permittivity was 5% below the measured one in MnO, and 7 to 25% below PBEsol+U's in four oxides.", "The coefficients are the independent ones of one structural domain, in Voigt's notation, with x along a and y in the plane of a and b. e is for a held strain, and d for a free crystal. Both change sign in the inverted crystal.", "The remaining notes are on the crystal's structure and ground state.", "In our tests on oxides, the gap in r²SCAN with a U missed measured ones by 0.5 eV on average, and was about as often too wide as too narrow.", "r²SCAN+U can choose the wrong magnetic order, or give one to a crystal that really has none."], "caution": "Some of these results are doubtful; see the notes after them.", "values": {"largest_longitudinal_e_C_per_m2": 0.62, "largest_longitudinal_d_pC_per_N": 2.9, "largest_shear_d_pC_per_N": 5.3, "size_of_hydrostatic_d_pC_per_N": 1.0, "largest_longitudinal_g_mV_m_per_N": 26.3, "largest_thickness_coupling_k2_percent": 1.0, "largest_shear_thickness_coupling_k2_percent": 2.2, "largest_clamped_film_e31f_C_per_m2": 0.7, "largest_harvesting_figure_GPa": 4.7, "e_C_per_m2": {"e11": -0.46, "e14": 0.11, "e15": -0.22, "e22": -0.08, "e31": -0.32, "e33": -0.03}, "d_pC_per_N": {"d11": -2.3, "d14": 1.8, "d15": -2.5, "d22": -0.6, "d31": -0.7, "d33": 0.4}, "elastic_constants_GPa": {"C11": 368, "C12": 155, "C13": 120, "C33": 338, "C44": 97.5, "C14": 14.5, "C15": 0.1}}, "structure": {"cell": {"a": 4.978, "c": 13.484}, "sites": [["Mg", "3a", 0, 0, 0], ["Mn", "3a", 0, 0, 0.4882], ["Ga", "3a", 0, 0, 0.2841], ["Ga", "3a", 0, 0, 0.7919], ["O", "9b", 0.0125, 0.7137, 0.3967], ["O", "9b", 0.0241, 0.3459, 0.5581]], "relaxed_in": "r²SCAN+U (U = 1.7 eV on Mn)", "starting_structure": "a calculated one from the Alexandria database"}, "ground_state": {"method": "r²SCAN+U", "program": "dft", "energy_above_hull_meV_per_atom": 26, "magnetic_order": "antiferromagnetic"}, "notes_on_the_results": {"notes": ["The longitudinal e is largest in size along (x, y, z) = (−0.42, 0.83, 0.36), at −0.62 C/m². Of that, −0.13 comes from the electrons with the atoms held, and −0.49 from the atoms' shifts, to which the vibration at 516 cm⁻¹ (74% O and 20% Mn, by kinetic energy) gives −0.35.", "A plate's most nearly longitudinal thickness vibration has a coupling k² of up to 1.0%, with the plate's normal along (x, y, z) = (−0.39, 0.84, 0.38). Along it, the static permittivity with the cell held is 12.2, and the stiffness against stretching is 350 GPa. A shear thickness vibration's k² is up to 2.2%, with the normal along (x, y, z) = (0.83, 0.52, 0.19). Its motion is along (x, y, z) = (−0.46, 0.85, −0.27), with an e of 0.49 C/m² in size and a stiffness at zero field of 101 GPa. The static permittivity along that normal is 11.8.", "In a film that its substrate holds in the plane, the transverse coefficient e₃₁,f, which is the charge on its faces for a stretch in the plane, is up to 0.70 C/m² in size, with the film's normal along (x, y, z) = (0.57, 0.82, 0.00). With that normal, e₃₁,f is −0.70 C/m² for a stretch along (x, y, z) = (0.80, −0.56, 0.23), against −0.12 for one across that. Of the −0.70, −0.32 comes from the electrons with the atoms held, and −0.38 from the atoms' shifts, to which the vibration at 516 cm⁻¹ (74% O and 20% Mn, by kinetic energy) gives −0.40. The harvesting figure e₃₁,f²/ε is up to 4.7 GPa, with the normal along (x, y, z) = (0.57, 0.82, 0.00), where the film's relative permittivity is 11.8.", "In size, the largest longitudinal d is 2.9 pC/N, along (x, y, z) = (−0.41, 0.86, 0.32). The largest voltage coefficient g of a plate with electrodes on its faces, which is d over the free crystal's permittivity, both along its normal, is 26.3 mV m/N, along (x, y, z) = (−0.41, 0.87, 0.28). The largest shear coefficient of any cut is 5.3 pC/N in size, with the field along (x, y, z) = (0.89, 0.44, 0.11), and the shear in a plane that contains the field. The hydrostatic coefficient, which is the polarisation that an equal pressure on all sides gives, is 1.0 pC/N in size. For a field along the polar axis, in whichever sense gives the larger result, the least of the three principal strain coefficients is −0.4 pC/N. That is no further from zero than its error of 0.8 pC/N, so its sign isn't settled.", "For comparison, the crystal was relaxed again and calculated wholly in PBEsol, with a U of 3.9 eV on Mn. Its volume there is 0.6% larger. Its gap on the k-mesh is then 2.38 eV. That gives a largest longitudinal e of 0.56 C/m² and d of 2.9 pC/N. That relaxation, and any run in PBEsol with phonons or Berry phases, count in this record's times, but not in its values."]}, "run_times": {"this_property": ["r²SCAN+U finite-difference Γ-point phonons with their ground state (20 atoms, 90 k-points, spin-polarised): 16 min on 16 vCPUs (AMD EPYC).", "r²SCAN+U single point with Berry-phase polarisation, 74 runs (20 atoms, spin-polarised): from 15 s (75 k-points) to 61 s (144 k-points) on 16 vCPUs, summing to 36 min.", "HSE06 single point (20 atoms, 24 k-points, spin-polarised): 38 s on 16 vCPUs (AMD EPYC).", "HSE06 DFPT permittivity and Born charges with their ground state (20 atoms, 24 k-points, further k-points of its own for the field's response, spin-polarised): 8.2 min on 16 vCPUs (Intel Xeon).", "PBEsol+U single point (20 atoms, 60 k-points, spin-polarised): 34 s on 4 vCPUs (AMD EPYC).", "PBEsol+U single point (20 atoms, 210 k-points, spin-polarised): 29 s on 16 vCPUs (AMD EPYC).", "PBEsol+U relaxation (20 atoms, 60 k-points, spin-polarised, 5 steps): 18 s on 16 vCPUs (AMD EPYC).", "PBEsol+U single point with band energies, 3 runs (20 atoms, 210 k-points, spin-polarised): from 37 s (bands at 30 k-points) to 54 s (bands at 193 k-points) on 16 vCPUs (AMD EPYC), summing to 2.3 min.", "PBEsol+U DFPT Γ-point phonons, permittivity and Born charges with their ground state (20 atoms, 90 k-points, further k-points of its own for the field's response, spin-polarised): 6.1 min on 16 vCPUs (AMD EPYC).", "PBEsol+U single point with Berry-phase polarisation, 13 runs (20 atoms, 75 k-points, spin-polarised): 12 to 17 s each on 16 vCPUs (AMD EPYC), summing to 3.0 min.", "Together these used 20 vCPU-hours."]}}